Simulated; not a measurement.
{"formula": "LiAc3Mn2O9", "space_group": "P-3m1", "property": "magnetocrystalline anisotropy and orbital moments", "method": {"name": "r²SCAN with spin–orbit coupling, in the projected form, by second variation", "program": "dft", "known_error": "On insulators with first-row d³ or high-spin d⁵ ions in our tests, it missed the measured anisotropy by up to 0.35 meV per magnetic atom. On eight of those in the DFT code, second variation missed by up to 0.13 meV, which was half of that crystal's measured value, and gave the wrong sign for one with a tiny anisotropy. r²SCAN has no unique form for spins that can tilt. On 60 random magnets with small cells, in the DFT code but with older PAW data and coarser k-meshes, the spin–orbit part in its multicollinear form, which we trust less, differed from the projected form's by a median of 21%, and had the other sign for 6. In the projected form, second variation came within 10% of self-consistent runs for 56 of the 58 of those that had both."}, "notes": ["Spin–orbit coupling is added to the collinear state by second variation. In r²SCAN the spin moments within atomic spheres are Mn ±2.40 μB. This calculation leaves out the U, so its moments and gap differ from the ground state's. Without spin–orbit coupling, and on a rough k-mesh, the gap is about 2.8 eV.", "With so heavy an element, second variation can be a third off a self-consistent result.", "The anisotropy is for 0 K, and includes the dipolar energy. We haven't tested the orbital moments against measurements.", "The remaining notes are on the crystal's structure and ground state.", "In our tests on oxides, the gap in r²SCAN with a U missed measured ones by 0.5 eV on average, and was about as often too wide as too narrow.", "With spin–orbit coupling a gap in r²SCAN+U is usually too narrow, so it needn't be nearer the real one than the gap without.", "r²SCAN+U can choose the wrong magnetic order, or give one to a crystal that really has none."], "caution": "Some of these results are doubtful; see the notes after them.", "structure": {"cell": {"a": 5.519, "c": 6.782}, "sites": [["Li", "1a", 0, 0, 0], ["Mn", "2d", "1/3", "2/3", 0.3304], ["Ac", "1b", 0, 0, 0.5], ["Ac", "2d", "1/3", "2/3", 0.8411], ["O", "3f", 0.5, 0, 0.5], ["O", "6i", 0.1745, 0.8255, 0.1771]], "relaxed_in": "r²SCAN+U (U = 1.7 eV on Mn)", "starting_structure": "a calculated one from the Alexandria database"}, "values": {"anisotropy_constant_MJ_per_m3": -0.065, "anisotropy_energy_meV_per_magnetic_atom": -0.036, "easy_plane_at_right_angles_to": "c", "direction_is_clear_of_the_known_error": false, "orbital_moments_μB": {"spins along c": {"Mn": -0.008}, "spins along a": {"Mn": -0.007}}}, "ground_state": {"method": "r²SCAN+U", "program": "dft", "energy_above_hull_meV_per_atom": 0, "magnetic_order": "antiferromagnetic"}, "notes_on_the_results": {"notes": ["In the calculated order, spins are opposed in all of the Mn–Mn pairs at 3.93 Å and in all at 5.50 Å. The real crystal's pattern can be another.", "The spins come out lying in the plane at right angles to c. Along c they cost 0.0363 meV per magnetic atom more, so K = −0.065 MJ/m³, to within about 0.003 from the k-points and their smearing. K is less than semilocal functionals usually miss by in an insulator, so which direction is easier isn't settled.", "In meV per magnetic atom, the energy along a less that along c is made of −0.0259 from spin–orbit coupling in second variation and −0.0104 from the dipolar fields between the atoms (without a sample's shape). Half the change in each element's spin–orbit energy is Li +0.0000, Mn +0.0105, Ac −0.0372, O +0.0016. That splits what two elements cause together equally between them, and would add up to the first part if second order were exact.", "Orbital moments are means over a site's atoms, projected on orthogonalised (Löwdin) atomic orbitals, in second variation, and positive where parallel to the atom's spin.", "The dipolar part is summed over the spin density of the run without spin–orbit coupling. It leaves out each atom's field on itself, taking an atom to be all the points that lie nearest to it. With touching spheres as the atoms, it would be −0.0096 meV per magnetic atom, in place of −0.0104.", "In its projected form, r²SCAN sees the spin density only along the direction that is being tested, so a tilt of the spins away from that direction has no exchange field.", "The finest k-mesh has 512 points, with a smearing of 0.05 eV. The directions are compared by their free energies at that smearing. The PAW data and the cutoff, of 594 eV, are the defaults of the DFT code."]}, "run_times": {"this_property": ["r²SCAN single point (15 atoms, 4×4×4 k-mesh, spin-polarised): 44 s on 4 vCPUs (Intel Xeon).", "NumPy and SciPy, dipolar sum over the spin density: 20 s on 4 vCPUs (Intel Xeon).", "r²SCAN single point with force-theorem magnetic anisotropy, continued from the converged state (15 atoms, 4×4×4 k-mesh, 8×8×8 k-mesh for the non-self-consistent bands, spin-polarised): 5.5 min on 4 vCPUs (Intel Xeon).", "Together these used 26 vCPU-minutes."]}}